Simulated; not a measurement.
{"material": "amorphous C₉₁H₉ at 2.771 g/cm³", "family": "covalent amorphous films", "design": {"base": "C", "second": "H", "second_percent": 9, "third": null, "third_percent": 0, "fourth": null, "fourth_percent": 0, "packing": 84}, "nominal_atomic_percent": {"C": 91.0, "H": 9.0}, "method": "One cell of this glass, which learned potentials quenched from the melt and DFT then relaxed. One cell's values scatter about the glass's. Springs hindered gas molecules from forming while it was hot, and where there is Si they also hinder any O from bonding to C or H. The density is an input. So fast a quench leaves far more dangling bonds than a real film has, and the composition may really crystallise or unmix. VASP then calculated the cells in r²SCAN+rVV10 at one k-point, without spin. A cell counts as relaxed if no force is over 0.15 eV/Å. A learned potential proposes how the ions follow a strain or a field, and directions in which it slides are pinned. That can leave one cell's modulus a fifth too high. The moduli are Voigt's averages, an upper bound. Neighbours are counted within 0.4 Å of the sum of their covalent radii but not across four-membered rings, and their means are over the atoms other than hydrogen. The mean bond length averages each kind of bond's median, and leaves out bonds to hydrogen. The formation energy is from the elements' crystals and molecules, whose runs had their own cutoff and k-meshes, with no correction. The electrons' responses are plain r²SCAN's. The spectrum is of independent electrons on a finer mesh, with the empty bands raised by HSE06's shift. The index is at 633 nm, from ε∞ in a finite field, with that spectrum's dispersion. A defect's absorption can pull a cell's index below √ε∞.", "check_against_measurements": {"summary": "Against measurements on deposited films, at their measured densities, this method's mean error, and its root-mean-square error in a change, were: Young's modulus 15% high and 31% (9 cases, and 4 with no value); index 31% high and 76% (10 cases, and 7 with no value); dielectric constant κ 4% low and 23% (13 cases, and 1 with no value). Over amorphous materials of all sorts, they were 1% high and 2% for 50 bond lengths, and 1% high and 13% for 53 coordination numbers. The index did no better than predicting no change. No formation energy or thermal conductivity was compared.", "properties": {"Young's modulus": {"bar": "missed, with an error in a change of 31%, against a bar of 22% and 143% for predicting no change", "least_change_taken_as_resolved": "37%"}, "dielectric constant κ": {"bar": "missed, with an error in a change of 23%, against a bar of 15% and 40% for predicting no change", "least_change_taken_as_resolved": "27%"}, "mean bond length": {"bar": "missed, with an error in a change of 2.7% among films, against a bar of 2% and 22% for predicting no change", "least_change_taken_as_resolved": "4%"}, "mean coordination number": {"bar": "missed, with an error in a change of 13% (15% among films), against a bar of 10% and 69% for predicting no change", "least_change_taken_as_resolved": "17%"}}, "failed": {"refractive index": "an error in a change of 76%, against a bar of 3.5% and 18% for predicting no change"}}, "atoms_in_the_cell": {"C": 100, "H": 10}, "density_g_per_cm3": 2.771, "youngs_modulus_gpa": 480.029, "mean_coordination": 3.4, "mean_bond_length_angstrom": 1.485, "formation_energy_ev_per_atom": 0.498, "pressure_gpa": 14.377, "bulk_modulus_gpa": 295.045, "shear_modulus_gpa": 195.318, "hse06_gap_between_levels_at_gamma_ev": 1.101, "failures": ["It gave no response to a field. Its ε∞ was very uneven or far too large, as a level in the gap can make it, and is left out."], "structure_from_the_learned_potential": {"cubic_cell_side_angstrom": 8.987, "positions_angstrom": {"C": [[2.074, 6.803, 7.417], [2.789, 0.417, 3.256], [4.277, 5.411, 8.778], [4.195, 3.902, 5.645], [5.094, 8.643, 6.824], [2.948, 7.391, 8.38], [3.51, 2.767, 3.431], [5.982, 6.786, 1.506], [3.027, 1.739, 2.738], [1.27, 4.764, 5.376], [8.756, 2.806, 6.27], [2.239, 5.404, 7.404], [4.759, 3.472, 1.332], [8.166, 5.708, 2.811], [3.493, 2.803, 4.863], [0.831, 8.226, 4.196], [6.208, 1.413, 5.605], [7.4, 5.82, 8.081], [1.35, 6.564, 1.337], [1.986, 0.878, 5.498], [1.086, 8.026, 1.673], [6.281, 5.39, 1.4], [7.444, 2.608, 4.043], [0.815, 4.299, 0.482], [4.017, 6.735, 0.039], [2.597, 2.15, 5.679], [2.257, 4.967, 4.504], [7.643, 2.749, 1.543], [6.764, 7.16, 7.632], [6.046, 7.521, 6.363], [1.913, 2.048, 8.148], [3.93, 7.416, 3.788], [7.146, 7.999, 5.424], [6.642, 8.868, 2.466], [3.711, 5.101, 4.729], [2.348, 2.949, 6.926], [4.09, 6.548, 5.028], [8.066, 7.045, 2.705], [5.292, 4.655, 0.549], [0.534, 7.472, 5.305], [3.92, 3.962, 2.548], [0.563, 5.705, 0.582], [7.122, 0.415, 5.009], [2.52, 2.597, 0.417], [2.499, 8.425, 2.147], [5.683, 0.983, 6.838], [6.423, 1.495, 7.927], [6.267, 5.26, 5.109], [1.801, 0.061, 6.627], [2.615, 4.561, 2.057], [4.645, 8.722, 1.322], [8.966, 3.989, 7.173], [3.129, 1.591, 1.334], [5.358, 6.32, 5.809], [4.237, 8.907, 3.687], [2.26, 0.622, 7.839], [3.264, 0.156, 1.026], [2.348, 6.036, 2.175], [8.913, 4.635, 4.745], [0.358, 1.996, 8.335], [3.429, 4.839, 7.85], [7.502, 3.466, 0.154], [1.815, 0.239, 4.301], [5.874, 5.087, 3.705], [1.661, 5.052, 3.21], [1.395, 7.698, 6.506], [7.713, 1.122, 3.983], [7.761, 5.492, 5.506], [8.66, 0.949, 0.304], [8.713, 3.121, 4.84], [8.589, 6.328, 8.818], [7.305, 0.577, 8.55], [8.204, 1.47, 1.585], [6.335, 2.65, 5.044], [2.811, 8.749, 8.701], [8.542, 7.687, 8.902], [0.251, 4.991, 3.347], [6.9, 4.845, 2.683], [3.085, 7.152, 2.753], [4.922, 7.429, 0.896], [1.936, 3.804, 1.01], [7.718, 4.865, 6.93], [0.049, 8.156, 2.894], [8.852, 1.694, 6.96], [4.578, 4.828, 3.521], [8.05, 0.502, 2.721], [3.68, 3.627, 7.085], [1.413, 4.354, 6.752], [8.941, 3.469, 8.586], [4.002, 2.476, 0.566], [5.253, 0.248, 2.473], [6.572, 3.811, 6.969], [6.704, 2.876, 7.982], [8.128, 6.998, 5.37], [0.344, 8.604, 0.517], [6.847, 7.545, 2.237], [5.791, 3.874, 5.697], [7.376, 8.195, 8.285], [6.795, 4.833, 0.17], [7.365, 3.394, 2.728]], "H": [[5.579, 2.921, 1.775], [3.37, 6.972, 5.719], [4.993, 5.826, 6.708], [4.525, 1.933, 8.79], [4.188, 8.665, 6.228], [0.584, 2.681, 4.315], [4.813, 8.398, 7.825], [4.422, 2.962, 7.483], [8.69, 0.702, 6.605], [4.559, 0.427, 4.579]]}}, "structure_relaxed_by_dft": {"cubic_cell_side_angstrom": 8.987, "positions_angstrom": {"C": [[2.098, 6.822, 7.415], [2.806, 0.411, 3.262], [4.293, 5.429, 8.777], [4.2, 3.905, 5.663], [5.122, 8.644, 6.844], [3.017, 7.425, 8.317], [3.511, 2.763, 3.437], [5.992, 6.787, 1.497], [3.017, 1.74, 2.744], [1.249, 4.802, 5.421], [8.756, 2.8, 6.254], [2.246, 5.42, 7.42], [4.732, 3.486, 1.331], [8.174, 5.676, 2.793], [3.491, 2.804, 4.876], [0.824, 8.238, 4.201], [6.198, 1.426, 5.596], [7.4, 5.802, 8.092], [1.388, 6.563, 1.313], [1.952, 0.905, 5.49], [1.105, 8.031, 1.659], [6.287, 5.384, 1.403], [7.437, 2.606, 4.027], [0.799, 4.276, 0.481], [4.077, 6.77, 8.968], [2.59, 2.162, 5.691], [2.241, 4.916, 4.518], [7.627, 2.736, 1.536], [6.768, 7.145, 7.648], [6.045, 7.506, 6.383], [1.901, 2.054, 8.147], [3.964, 7.4, 3.761], [7.135, 7.992, 5.425], [6.656, 8.847, 2.484], [3.707, 5.09, 4.734], [2.341, 2.956, 6.933], [4.085, 6.549, 5.018], [8.089, 7.013, 2.709], [5.291, 4.657, 0.546], [0.523, 7.493, 5.317], [3.897, 3.972, 2.551], [0.546, 5.683, 0.572], [7.086, 0.414, 4.988], [2.494, 2.587, 0.423], [2.512, 8.429, 2.137], [5.698, 0.998, 6.85], [6.396, 1.511, 7.957], [6.26, 5.263, 5.11], [1.777, 0.081, 6.625], [2.567, 4.597, 2.092], [4.684, 8.736, 1.307], [8.952, 3.99, 7.175], [3.114, 1.592, 1.335], [5.344, 6.314, 5.818], [4.239, 8.897, 3.694], [2.263, 0.642, 7.835], [3.291, 0.156, 1.021], [2.474, 6.087, 1.989], [8.894, 4.67, 4.774], [0.348, 1.995, 8.324], [3.423, 4.842, 7.878], [7.501, 3.456, 0.158], [1.802, 0.268, 4.29], [5.873, 5.088, 3.705], [1.626, 4.816, 3.253], [1.375, 7.716, 6.52], [7.716, 1.113, 3.98], [7.751, 5.495, 5.517], [8.671, 0.955, 0.294], [8.703, 3.135, 4.825], [8.589, 6.31, 8.827], [7.276, 0.576, 8.595], [8.217, 1.456, 1.581], [6.323, 2.655, 5.02], [2.844, 8.769, 8.681], [8.554, 7.697, 8.896], [0.266, 4.978, 3.381], [6.888, 4.828, 2.668], [3.112, 7.147, 2.711], [4.982, 7.465, 0.84], [1.908, 3.786, 1.022], [7.703, 4.857, 6.932], [0.069, 8.155, 2.873], [8.845, 1.687, 6.945], [4.573, 4.828, 3.526], [8.079, 0.489, 2.715], [3.677, 3.63, 7.104], [1.398, 4.368, 6.771], [8.926, 3.457, 8.578], [3.976, 2.492, 0.573], [5.27, 0.255, 2.489], [6.561, 3.811, 6.97], [6.683, 2.886, 7.995], [8.114, 7.001, 5.379], [0.358, 8.612, 0.499], [6.856, 7.523, 2.257], [5.787, 3.871, 5.701], [7.372, 8.192, 8.316], [6.785, 4.826, 0.172], [7.306, 3.36, 2.705]], "H": [[5.541, 2.918, 1.777], [3.366, 6.995, 5.701], [4.961, 5.811, 6.702], [4.507, 1.934, 8.809], [4.204, 8.667, 6.258], [0.584, 2.722, 4.293], [4.857, 8.432, 7.856], [4.416, 2.967, 7.516], [8.682, 0.686, 6.607], [4.549, 0.404, 4.604]]}}, "run_times": ["melt and quenches on learned NEPs in LAMMPS, and an anneal on PET-MAD-S 1.6, 6 runs (108 to 110 atoms): 7,916 to 8,216 s each on 4 vCPUs (AMD EPYC).", "r²SCAN+rVV10 relaxation in VASP, 6 runs (108 to 110 atoms): 335 to 689 s each on 16 vCPUs (AMD EPYC, Intel Xeon).", "r²SCAN response to a field in VASP, with no result, 3 runs: 43 to 1,177 s each on 16 vCPUs (AMD EPYC, Intel Xeon).", "r²SCAN+rVV10 elastic constants in VASP, 6 runs (108 to 110 atoms): 578 to 2,547 s each on 16 vCPUs (AMD EPYC).", "HSE06 levels in VASP, 4 runs (108 to 110 atoms): 58 to 99 s each on 16 vCPUs (AMD EPYC).", "r²SCAN optical spectrum in VASP, 4 runs (108 to 110 atoms): 314 to 495 s each on 16 vCPUs (AMD EPYC).", "r²SCAN response to a field in VASP (110 atoms): 1,221 s on 16 vCPUs (AMD EPYC).", "r²SCAN+rVV10 force constants in VASP (110 atoms): 467 s on 16 vCPUs (Intel Xeon)."]}